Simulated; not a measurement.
{"step": "Ti(CH3)2Cp2* + H* → Ti(CH3)Cp2* + CH4*", "abbreviations": {"Cp": "cyclopentadienyl, C5H5"}, "face": "TiN(100)", "about": "Part of a network of reactions for the thermal atomic layer deposition of TiN on itself. The slab was cut from the crystal at rev-vdW-DF2's lattice (a = 4.230 Å), and is 6.4 Å thick, with its lowest 50% of atoms held and N and Ti outermost. In rev-vdW-DF2 it had the lowest surface energy of 6 endings with the film's own formula, of 6 low-index faces that aren't polar, each in its smallest cell. In rev-vdW-DF2's tests of this slab with Cl, CO and an adatom, a finer k-mesh than the energies' moved an energy of adsorption by up to 0.03 eV (1.4%), a wider cell (where the site was the same) by 0.010 eV (0.5%), and more held layers by 0.12 eV (6.2%), where the percentages are of those energies' mean size. Its low work function can bring the program's warning of density in the vacuum, but 7.5 Å more vacuum moved the energies of NH₃, NH₂ and Br by under 0.001 eV (0.1% of their binding). Vibrations are taken on a rigid slab, so by the reduced mass the stretch of a bond to one of its N, other than H's, can be a quarter or more too low.", "method": "Plane-wave PAW DFT in our DFT code. rev-vdW-DF2 made the structures and vibrations, from starts that learned potentials proposed, and r²SCAN+rVV10, optB88-vdW and RPBE are single points on those structures. optB88-vdW is close kin to rev-vdW-DF2, so their agreement shows little, and RPBE has no dispersion, so it binds large fragments too weakly. A star marks what is adsorbed. Each fragment is alone in its cell on a clean face, where a film that grows is crowded and rough. Energies are electronic, with no zero-point energy unless they say so. The slab is Ti60N60, with its lowest 60 atoms held, in a cell of 1.34 nm² by 27.5 Å, with a dipole correction. Its k-mesh is 2×2 shifted for structures and 2×2 shifted for energies, which are extrapolated from a Gaussian smearing of 0.2 eV. Each energy had a search for lower electronic states. rev-vdW-DF2's also tested for a magnet, and the other methods have spin only where it found one. Wavenumbers are with the slab held still, so by the reduced mass the stretch of a bond to one of its atoms is too low, by up to about half where that atom is much the lighter. Reactants and products are each at their lowest found, and apart, from runs that aren't among those timed here. For a metal complex that any cycle doses, a whole silane, H2, O2, O3 and N2O, that is only among the forms in which it lands from the gas. Atoms count as bonded within 1.22 times the sum of their covalent radii plus 0.1 Å, and hollows of different stacking aren't told apart.", "search": "The learned potential PET-MAD began 18 scans and 40 guesses with the bonds half made, and refined the lowest, which it also tried at 24 other places. Another learned potential climbed from 32 copies of the lowest tops. DFT tried 3 of the lowest paths, and a lower one may exist. Moves between sites and conformers are taken to be faster than the step. One calculator jumped between all these structures, which is the likely cause of any warning on its trajectory's energy.", "known_errors": ["Against 15 barriers of small molecules on Ru, Rh, Ir and NiAl, derived from measurements (three are those of functionals that match molecular beams, one of them RPBE), the mean absolute error was 0.41 eV (46% of the mean size) in rev-vdW-DF2, 0.50 (55%) in r²SCAN+rVV10, 0.35 (39%) in optB88-vdW and 0.16 (18%) in RPBE. On average rev-vdW-DF2 put the 7 from the gas 0.56 eV (77%) too low, the 5 splittings on the surface 0.29 eV (31%) too low and the 3 recombinations 0.28 eV (22%) too high. In rev-vdW-DF2, 29 differences between them of over 0.2 eV (0.87 on average) were 58% off, and 86% had the right sign. So rev-vdW-DF2 missed our pass mark (0.2 eV and 25%, with differences under 50% off and 85% right in sign). RPBE met it. Trends between faces are barely tested. No measured case had a halogen, a precursor or a large ligand, or was on Mo or a silicide.", "In all 26 whole reactions that were checked against tabulated enthalpies (of metal halides, carbonyls and RuO₄), all four methods put the way from the gaseous precursor to the film too far uphill, by a mean 1.6 to 1.9 eV a molecule (47% to 57% of the mean size). Their spread doesn't show this error, and how it's shared among the steps is unknown.", "A random 162 steps were searched again on PET-MAD alone, about three times as hard and from another seed. In rev-vdW-DF2 its top was over 0.1 eV lower (about 14% of a typical barrier) in 24, and that much higher in 11. Only 10 of the lower ones were converged saddles that lead to the products, and those were at most 0.5 eV lower.", "As a test of the program alone, VASP made r²SCAN+rVV10 single points on the same structures for 1099 steps of smaller fragments without spin. Its barriers differed from our DFT code's by a mean 0.004 eV (0.6% of their mean size), and by at most 0.03."], "outcome": "The top is a saddle that was converged on DFT's forces, with a negative curvature along its mode. DFT relaxations from its two sides gave the structures before and after it. Those could stop at 0.05 eV/Å, so either may be a shelf and no true minimum.", "top_above_the_reactants_eV": {"rev-vdW-DF2": 0.88, "r²SCAN+rVV10": 0.87, "optB88-vdW": 1.0, "RPBE": 0.91, "range": "0.13 eV, 14% of their mean size (0.13 eV without RPBE)"}, "reaction_energy_eV": {"rev-vdW-DF2": -1.48, "r²SCAN+rVV10": -1.44, "optB88-vdW": -1.42, "RPBE": -0.46, "range": "1.02 eV, 85% of their mean size (0.06 eV without RPBE)", "signs": "agree"}, "rates": {"about": "By transition-state theory, at kT/h over the highest in free energy of the top and the two sides, with no tunnelling, diffusion or count of equivalent paths. Where two fragments meet, a constant is per site, and is to be multiplied by both coverages. The adsorbate's atoms vibrate harmonically on a rigid slab, with imaginary modes and those under 50 cm⁻¹ raised to that, which understates the entropy of what is loosely bound.", "°C": [200, 300, 400], "forward": {"rev-vdW-DF2_zero_point_change_to_the_top_eV": 0.0, "rev-vdW-DF2_prefactor_over_the_top_at_300_°C_per_s": "3.4e+12", "log10_rate_constant_per_s": {"rev-vdW-DF2": [3.2, 4.8, 6.0], "r²SCAN+rVV10": [3.2, 4.9, 6.0], "optB88-vdW": [1.9, 3.8, 5.1], "RPBE": [2.8, 4.5, 5.7], "range": [1.3, 1.1, 0.9], "range_without_RPBE": [1.3, 1.1, 0.9]}}, "backward": {"rev-vdW-DF2_zero_point_change_to_the_top_eV": -0.02, "rev-vdW-DF2_prefactor_over_the_top_at_300_°C_per_s": "4.3e+11", "log10_rate_constant_per_s": {"rev-vdW-DF2": [-13.2, -8.9, -5.9], "r²SCAN+rVV10": [-12.7, -8.5, -5.5], "optB88-vdW": [-13.8, -9.4, -6.3], "RPBE": [-2.7, -0.3, 1.5], "range": [11.1, 9.1, 7.8], "range_without_RPBE": [1.1, 0.9, 0.8]}}}, "in_rev-vdW-DF2": {"apart": {"Ti(CH3)2Cp2*": "no bond to the slab", "H*": "H to 1 Ti", "Ti(CH3)Cp2*": "Ti to 1 N and 4 Ti; C to 1 Ti (×2); H to 1 Ti", "CH4*": "no bond to the slab"}, "along_the_path": {"before": {"eV_against_the_top_on_the_structures_mesh": -0.5, "parting_Ti1–C6_Å": 2.2, "forming_C6–H30_Å": 2.57, "bonded": "H to 1 N"}, "top": {"eV_against_the_top_on_the_structures_mesh": 0.0, "parting_Ti1–C6_Å": 2.75, "forming_C6–H30_Å": 1.54, "bonded": "C to 1 Ti; H to 1 N and 1 Ti"}, "after": {"eV_against_the_top_on_the_structures_mesh": -1.52, "parting_Ti1–C6_Å": 5.33, "forming_C6–H30_Å": 1.1, "bonded": "no bond to the slab"}}, "at_the_top": {"bonds_to_the_slab_Å": {"C6–Ti(s)": [2.46], "H30–N(s)": [1.25], "H30–Ti(s)": [1.97]}, "own_bonds_Å": {"Ti1–C2": 2.23, "Ti1–C10": 2.42, "Ti1–C12": 2.42, "C10–C12": 1.41, "Ti1–C14": 2.36, "C12–C14": 1.42, "Ti1–C16": 2.35, "C14–C16": 1.42, "Ti1–C18": 2.37, "C10–C18": 1.42, "C16–C18": 1.42, "Ti1–C20": 2.38, "Ti1–C22": 2.39, "C20–C22": 1.42, "Ti1–C24": 2.39, "C22–C24": 1.41, "Ti1–C26": 2.37, "C24–C26": 1.42, "Ti1–C28": 2.38, "C20–C28": 1.41, "C26–C28": 1.42}, "bader_charge_e": -0.15, "bader_charges_e": {"Ti1": 1.54, "C2": -0.4, "C6": -0.42, "C10": -0.13, "C12": -0.1, "C14": -0.15, "C16": -0.14, "C18": -0.16, "C20": -0.13, "C22": -0.14, "C24": -0.11, "C26": -0.15, "C28": -0.15}, "work_function_eV": {"clean": 3.18, "with_it": 3.04}, "d_band_centre_of_the_bonded_atoms_when_clean_eV": 0.79, "moment_of_the_cell_μB": 0.93, "largest_move_of_a_slab_atom_Å": 0.09, "wavenumbers_cm-1": "1168i 35 42 51 55 65 67 77 124 149 170 192 207 216 249 255 275 282 303 326 345 382 396 446 589 591 597 597 601 605 690 756 760 772 774 786 792 802 827 830 832 834 868 872 883 884 961 1001 1003 1006 1016 1020 1047 1053 1057 1059 1077 1124 1127 1245 1252 1351 1360 1361 1365 1371 1384 1392 1414 1423 1423 1427 1436 1515 2878 2899 2972 3002 3026 3083 3100 3116 3125 3129 3136 3138 3142 3147 3155 3159", "structure_Å": "Ti1 0.00 0.00 4.37; C2 1.41 0.52 2.71; H3 1.12 1.50 2.31; H4 2.47 0.55 3.01; H5 1.29 -0.28 1.96; C6 -1.81 0.18 2.30; H7 -0.81 -0.27 2.22; H8 -2.51 -0.47 2.86; H9 -1.77 1.20 2.70; C10 -0.35 -2.30 3.71; H11 -0.88 -2.54 2.79; C12 1.05 -2.12 3.85; H13 1.79 -2.21 3.06; C14 1.32 -1.78 5.20; H15 2.30 -1.58 5.62; C16 0.08 -1.78 5.90; H17 -0.05 -1.58 6.96; C18 -0.96 -2.08 4.97; H19 -2.02 -2.15 5.20; C20 -0.78 1.06 6.35; H21 -1.31 0.48 7.11; C22 0.62 1.27 6.29; H23 1.36 0.88 6.98; C24 0.89 2.07 5.15; H25 1.87 2.40 4.81; C26 -0.34 2.34 4.51; H27 -0.47 2.92 3.59; C28 -1.38 1.72 5.25; H29 -2.45 1.74 5.03; H30 -2.70 0.61 1.13; Ti(s) -1.38 -0.20 -0.08; N(s) -3.27 0.94 0.06"}}, "notes": ["Ti(CH3)2Cp2* is taken as it lands from the gas, with no full bond from its Ti to the slab. A form with one may be much lower, and may be the one in which it lands on another face.", "Whatever has over nine atoms other than H is in a wider cell than the rest. Each energy is taken against its own cell's clean slab."], "run_times": ["a search for a fragment's poses with the learned potential PET-MAD (149 atoms): 973 s on 16 vCPUs (AMD EPYC).", "a search for a step's saddles with the learned potential PET-MAD (150 atoms): 5,823 s on 16 vCPUs (Intel Xeon).", "rev-vdW-DF2 search for a saddle and its ends in our DFT code, with the learned potential PET-MAD choosing the steps, 3 runs (150 atoms): 2,685 to 13,379 s each on 16 vCPUs (AMD EPYC, Intel Xeon).", "rev-vdW-DF2 relaxation of a slab in our DFT code (120 atoms): 53 s on 16 vCPUs (AMD EPYC).", "rev-vdW-DF2 single point on a slab in our DFT code, with a search for lower electronic states, 3 runs (120 to 150 atoms): 42 to 694 s each on 16 vCPUs (AMD EPYC, Intel Xeon).", "r²SCAN+rVV10 single point on a slab in our DFT code, with a search for lower electronic states, 2 runs (120 to 150 atoms): 413 to 719 s each on 16 vCPUs (Intel Xeon).", "optB88-vdW single point on a slab in our DFT code, with a search for lower electronic states, 2 runs (120 to 150 atoms): 58 to 429 s each on 16 vCPUs (AMD EPYC).", "RPBE single point on a slab in our DFT code, with a search for lower electronic states, 2 runs (120 to 150 atoms): 42 to 730 s each on 16 vCPUs (AMD EPYC, Intel Xeon).", "searches for saddles and their ends with a learned potential, and not DFT (150 atoms): 25 s on one shared H100.", "rev-vdW-DF2 relaxation of a held top in our DFT code, with the learned potential PET-MAD choosing the steps (150 atoms): 439 s on 16 vCPUs (Intel Xeon).", "rev-vdW-DF2 force constants of an adsorbate by finite differences in our DFT code, 5 runs (150 atoms): 1,758 to 3,183 s each on 16 vCPUs (AMD EPYC, Intel Xeon)."]}